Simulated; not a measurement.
{"formula": "AuCrTe2", "space_group": "R-3m", "property": "effective masses", "method": {"name": "r²SCAN+rVV10 without spin–orbit coupling or phonons, as the bare bands' conductivity masses, averaged over each edge's carriers at 300 K", "program": "The DFT code and BoltzTraP2 26.3.1", "known_error": "Our tests don't cover masses that fail their checks, or that are from a gap under 0.1 eV."}, "notes": ["Carrier masses, by BoltzTraP2 on the DFT code's bands in r²SCAN+rVV10 without spin–orbit coupling, whose gap is 0.05 eV. They are averaged over the carriers in all of a band edge's valleys at 300 K, with one relaxation time. The figures in these notes are only a guide, and aren't given as values.", "The remaining notes are on the crystal's structure and ground state.", "r²SCAN+rVV10 can choose the wrong magnetic order, or give one to a crystal that really has none."], "caution": "Some of these results are doubtful; see the notes after them.", "structure": {"cell": {"a": 4.002, "c": 24.02}, "sites": [["Au", "3a", 0, 0, 0], ["Cr", "3b", 0, 0, 0.5], ["Te", "6c", 0, 0, 0.1069]], "relaxed_in": "r²SCAN+rVV10", "starting_structure": "a calculated one from the Alexandria database"}, "values": {"electron_mass_mₑ": null, "hole_mass_mₑ": null}, "ground_state": {"method": "r²SCAN+rVV10", "program": "dft", "energy_above_hull_meV_per_atom": 83, "magnetic_order": "antiferromagnetic", "kind_of_order_is_decided_in_this_method": false}, "notes_on_the_results": {"notes": ["Electrons: 0.69 mₑ in the ab plane and 0.63 along c, with a harmonic mean of 0.67. Their density-of-states mass, with all bands and valleys, is 2.23 mₑ. At the edge's own wavevector, the next band of its spin lies 0.99 eV higher. Among the states within 0.1 eV of the edge, that vertical distance falls to about 0.69 eV.", "Holes: 0.32 mₑ in the ab plane and 0.55 along c, with a harmonic mean of 0.37. Their density-of-states mass, with all bands and valleys, is 0.61 mₑ. Two bands of one spin meet at the edge.", "The magnetic cell is twice as large as the crystal's primitive cell. That folds the bands, so the next band can be the same one, brought from another wavevector.", "With a gap under 0.1 eV the masses are unsure, since a slight error in the levels could close it, or change a light mass greatly.", "The remaining notes are on the crystal's structure and ground state.", "The magnetic order is undecided, since the lowest states are too close to rank with confidence.", "Calculated moments can open a gap as narrow as this crystal's in one that is really a metal, as r²SCAN's do in TaSe₂, though a real gap may also be wider."]}, "run_times": {"this_property": ["r²SCAN+rVV10 single point with band energies, 7 runs (8 atoms, 1,323 k-points, spin-polarised): from 19 s (bands at 1 k-point) to 53 s (bands at 320 k-points) on 16 vCPUs (AMD EPYC), summing to 4.3 min.", "BoltzTraP2, band interpolation and Boltzmann transport (8 atoms, 12 bands, 568 irreducible k-points): 24 s on 4 vCPUs (AMD EPYC).", "Together these used 70 vCPU-minutes."]}}